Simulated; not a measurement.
{"step": "Al(Me-amd)Cl* → AlCl* + Me-amd*", "abbreviations": {"Me-amd": "N,N'-dimethylacetamidinate, C4H9N2"}, "face": "θ-CuAl₂(001)", "about": "Part of a network of reactions for the thermal atomic layer deposition of CuAl2 on itself. The slab was cut from the crystal at rev-vdW-DF2's lattice (a = 6.044, c = 4.870 Å), and is 7.1 Å thick, with its lowest 55% of atoms held and Al outermost. In rev-vdW-DF2 it had the lowest surface energy of 29 endings of 9 low-index faces that aren't polar, each in its smallest cell, at chemical potentials midway between those of the film's equilibria with its two neighbouring solids. In rev-vdW-DF2's tests of this slab with Cl, CO and an adatom, a finer k-mesh than the energies' moved an energy of adsorption by up to 0.07 eV (5.8%), a wider cell (where the site was the same) by 0.02 eV (1.8%), and more held layers by 0.10 eV (8.0%), where the percentages are of those energies' mean size. The film is taken to be this form of the crystal, though it may grow in another, or be amorphous.", "method": "Plane-wave PAW DFT in our DFT code. rev-vdW-DF2 made the structures and vibrations, from starts that learned potentials proposed, and r²SCAN+rVV10, optB88-vdW and RPBE are single points on those structures. optB88-vdW is close kin to rev-vdW-DF2, so their agreement shows little, and RPBE has no dispersion, so it binds large fragments too weakly. A star marks what is adsorbed. Each fragment is alone in its cell on a clean face, where a film that grows is crowded and rough. Energies are electronic, with no zero-point energy unless they say so. The slab is Al64Cu24, with its lowest 48 atoms held, in a cell of 1.46 nm² by 25 Å, with a dipole correction. Its k-mesh is 3×3 for structures and 3×3 for energies, which are extrapolated from a Gaussian smearing of 0.2 eV. Each energy had a search for lower electronic states. rev-vdW-DF2's also tested for a magnet, and the other methods have spin only where it found one. Wavenumbers are with the slab held still, so by the reduced mass the stretch of a bond to one of its atoms is too low, by up to about half where that atom is much the lighter. Reactants and products are each at their lowest found, and apart, from runs that aren't among those timed here. Atoms count as bonded within 1.22 times the sum of their covalent radii plus 0.1 Å, and hollows of different stacking aren't told apart.", "search": "The learned potential PET-MAD began 32 scans, and refined the lowest, which it also tried at 24 other places. Another learned potential climbed from 32 copies of the lowest tops. DFT tried 4 of the lowest paths, and a lower one may exist. Moves between sites and conformers are taken to be faster than the step. One calculator jumped between all these structures, which is the likely cause of any warning on its trajectory's energy.", "known_errors": ["Against 15 barriers of small molecules on Ru, Rh, Ir and NiAl, derived from measurements (three are those of functionals that match molecular beams, one of them RPBE), the mean absolute error was 0.41 eV (46% of the mean size) in rev-vdW-DF2, 0.50 (55%) in r²SCAN+rVV10, 0.35 (39%) in optB88-vdW and 0.16 (18%) in RPBE. On average rev-vdW-DF2 put the 7 from the gas 0.56 eV (77%) too low, the 5 splittings on the surface 0.29 eV (31%) too low and the 3 recombinations 0.28 eV (22%) too high. In rev-vdW-DF2, 29 differences between them of over 0.2 eV (0.87 on average) were 58% off, and 86% had the right sign. So rev-vdW-DF2 missed our pass mark (0.2 eV and 25%, with differences under 50% off and 85% right in sign). RPBE met it. Trends between faces are barely tested. No measured case had a halogen, a precursor or a large ligand, or was on Mo or a silicide.", "In all 26 whole reactions that were checked against tabulated enthalpies (of metal halides, carbonyls and RuO₄), all four methods put the way from the gaseous precursor to the film too far uphill, by a mean 1.6 to 1.9 eV a molecule (47% to 57% of the mean size). Their spread doesn't show this error, and how it's shared among the steps is unknown.", "A random 162 steps were searched again on PET-MAD alone, about three times as hard and from another seed. In rev-vdW-DF2 its top was over 0.1 eV lower (about 14% of a typical barrier) in 24, and that much higher in 11. Only 10 of the lower ones were converged saddles that lead to the products, and those were at most 0.5 eV lower.", "As a test of the program alone, VASP made r²SCAN+rVV10 single points on the same structures for 1099 steps of smaller fragments without spin. Its barriers differed from our DFT code's by a mean 0.004 eV (0.6% of their mean size), and by at most 0.03."], "outcome": "The top is a saddle that was converged on DFT's forces, with a negative curvature along its mode. DFT relaxations from its two sides gave the structures before and after it. Those could stop at 0.05 eV/Å, so either may be a shelf and no true minimum.", "top_above_the_reactants_eV": {"rev-vdW-DF2": 0.53, "r²SCAN+rVV10": 0.57, "optB88-vdW": 0.58, "RPBE": 0.26, "range": "0.32 eV, 66% of their mean size (0.05 eV without RPBE)"}, "reaction_energy_eV": {"rev-vdW-DF2": 0.42, "r²SCAN+rVV10": 0.51, "optB88-vdW": 0.51, "RPBE": 0.06, "range": "0.45 eV, 120% of their mean size (0.09 eV without RPBE)", "signs": "agree"}, "rates": {"about": "By transition-state theory, at kT/h over the highest in free energy of the top and the two sides, with no tunnelling, diffusion or count of equivalent paths. Where two fragments meet, a constant is per site, and is to be multiplied by both coverages. The adsorbate's atoms vibrate harmonically on a rigid slab, with imaginary modes and those under 50 cm⁻¹ raised to that, which understates the entropy of what is loosely bound.", "°C": [200, 300, 400], "forward": {"rev-vdW-DF2_zero_point_change_to_the_top_eV": 0.0, "rev-vdW-DF2_prefactor_over_the_top_at_300_°C_per_s": "7.0e+13", "log10_rate_constant_per_s": {"rev-vdW-DF2": [8.1, 9.2, 9.9], "r²SCAN+rVV10": [7.6, 8.8, 9.6], "optB88-vdW": [7.5, 8.7, 9.5], "RPBE": [10.9, 11.5, 11.9], "range": [3.4, 2.8, 2.4], "range_without_RPBE": [0.6, 0.5, 0.4]}}, "backward": {"rev-vdW-DF2_zero_point_change_to_the_top_eV": 0.01, "rev-vdW-DF2_prefactor_over_the_top_at_300_°C_per_s": "1.8e+12", "log10_rate_constant_per_s": {"rev-vdW-DF2": [11.0, 11.2, 11.3], "r²SCAN+rVV10": [11.5, 11.6, 11.7], "optB88-vdW": [11.4, 11.5, 11.6], "RPBE": [10.0, 10.4, 10.7], "range": [1.5, 1.2, 1.0], "range_without_RPBE": [0.5, 0.4, 0.4]}}}, "in_rev-vdW-DF2": {"apart": {"Al(Me-amd)Cl*": "Al to 3 Al; N to 1 Al (×2); C to 1 Al", "AlCl*": "Al to 4 Al and 1 Cu; Cl to 1 Al", "Me-amd*": "N to 1 Al (×2)"}, "along_the_path": {"before": {"eV_against_the_top_on_the_structures_mesh": -0.07, "parting_Al1–N12_Å": 2.15, "bonded": "Al to 3 Al; N to 1 Al (×2)"}, "top": {"eV_against_the_top_on_the_structures_mesh": 0.0, "parting_Al1–N12_Å": 2.88, "bonded": "Al to 3 Al; N to 1 Al (×2)"}, "after": {"eV_against_the_top_on_the_structures_mesh": -0.3, "parting_Al1–N12_Å": 4.19, "bonded": "Al to 4 Al; N to 1 Al (×2)"}}, "at_the_top": {"bonds_to_the_slab_Å": {"Al1–Al(s)": [2.53, 2.55, 3.08], "N6–Al(s)": [1.95], "N12–Al(s)": [1.96]}, "own_bonds_Å": {"C2–N6": 1.47, "N6–C7": 1.34, "C7–C8": 1.5, "C7–N12": 1.35, "N12–C13": 1.47, "Al1–Cl17": 2.17}, "bader_charge_e": "not given, as its basins were doubtful", "work_function_eV": {"clean": 4.06, "with_it": 3.74}, "largest_move_of_a_slab_atom_Å": 0.47, "wavenumbers_cm-1": "20 45 61 73 98 104 136 138 146 201 215 229 233 242 258 306 359 429 470 517 564 626 825 959 1004 1023 1078 1087 1109 1129 1144 1342 1366 1373 1407 1415 1434 1438 1441 1449 1463 1492 2910 2911 2952 2971 2977 2993 2998 3025 3069", "structure_Å": "Al1 0.00 0.00 1.86; C2 -3.06 -3.21 3.06; H3 -3.26 -4.21 3.48; H4 -2.99 -2.47 3.87; H5 -3.92 -2.94 2.43; N6 -1.85 -3.20 2.22; C7 -0.66 -3.15 2.84; C8 -0.57 -3.43 4.31; H9 -0.52 -2.49 4.88; H10 -1.44 -4.00 4.67; H11 0.33 -4.01 4.54; N12 0.46 -2.83 2.16; C13 1.72 -2.76 2.92; H14 2.10 -3.77 3.17; H15 2.48 -2.27 2.29; H16 1.62 -2.17 3.84; Cl17 -0.63 0.23 3.92; Al(s) 0.54 -2.55 0.23; Al(s) 1.81 0.56 0.19; Al(s) -1.54 -0.62 -0.07; Al(s) -2.26 -3.48 0.33"}}, "doubts": ["Some of these results are doubtful; see the notes after them."], "notes_on_the_results": {"doubts": ["On a rigid slab the saddle has no imaginary mode, so its lowest one is left out of the rates."]}, "run_times": ["a search for a fragment's poses with the learned potential PET-MAD (105 atoms): 1,103 s on 16 vCPUs (AMD EPYC).", "a search for a step's saddles with the learned potential PET-MAD (105 atoms): 1,308 s on 16 vCPUs (AMD EPYC).", "rev-vdW-DF2 search for a saddle and its ends in our DFT code, with the learned potential PET-MAD choosing the steps, 2 runs (105 atoms): 1,015 to 1,910 s each on 16 vCPUs (AMD EPYC).", "rev-vdW-DF2 relaxation of a slab in our DFT code (88 atoms): 45 s on 16 vCPUs (AMD EPYC).", "rev-vdW-DF2 single point on a slab in our DFT code, with a search for lower electronic states, 3 runs (88 to 105 atoms): 29 to 401 s each on 16 vCPUs (AMD EPYC).", "r²SCAN+rVV10 single point on a slab in our DFT code, with a search for lower electronic states, 2 runs (88 to 105 atoms): 112 to 232 s each on 16 vCPUs (AMD EPYC).", "optB88-vdW single point on a slab in our DFT code, with a search for lower electronic states, 2 runs (88 to 105 atoms): 32 to 72 s each on 16 vCPUs (AMD EPYC).", "RPBE single point on a slab in our DFT code, with a search for lower electronic states, 2 runs (88 to 105 atoms): 34 to 62 s each on 16 vCPUs (AMD EPYC).", "searches for saddles and their ends with a learned potential, and not DFT (105 atoms): 32 s on one shared H100.", "rev-vdW-DF2 force constants of an adsorbate by finite differences in our DFT code, 3 runs (105 atoms): 990 to 1,167 s each on 16 vCPUs (AMD EPYC)."]}